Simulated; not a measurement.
{"formula": "K2PuO3", "space_group": "C2/m", "property": "magnetic ground state among collinear orders", "method": {"name": "r²SCAN", "program": "dft", "known_error": "On compounds of Ce, Yb and the actinides in our tests, it told rightly whether a magnet has a net moment or is an antiferromagnet in 29 of 41, and gave moments to 30 of 43 that have no magnetic order."}, "notes": ["The moments are spins alone, and a site's is that within a sphere whose radius is about 0.4 of its atom's shortest bond.", "A label such as O2 counts that element's sites, in the structure's order.", "The values with spin–orbit coupling rest on a further run, with no atom moved and the spins started along c. All the others leave it out. A small change in an actinide's spin doesn't show that the coupling matters little.", "A partly filled 5f shell has several states in r²SCAN, and a calculation can end in one that is up to 0.1 eV per atom above the lowest, with another gap and another ranking of the magnetic orders.", "The moments on plutonium are the spins alone, without the orbital moment, which opposes the spin and is usually as large or larger. The real moments on plutonium, and their order, may be quite different, or they may vanish.", "r²SCAN puts the filled 5f levels of plutonium too high and the empty ones too low, so the real gap may be much wider than r²SCAN's, as it was by 1.5 to 2 eV in our tests of three dioxides."], "caution": "Some of these results are doubtful; see the notes after them.", "values": {"magnetic_order": "ferromagnetic", "kind_of_order_is_decided_in_this_method": false, "net_moment_μB_per_formula_unit": 4.0, "magnetisation_T": 0.45, "site_moments_μB": {"Pu": 3.62, "O2": -0.06}, "with_spin_orbit": {"sizes_of_spin_moments_μB": {"Pu": 3.45}, "net_spin_moment_μB_per_formula_unit": 3.86}, "without_it_on_the_same_k_points": {"sizes_of_spin_moments_μB": {"Pu": 3.62}, "net_spin_moment_μB_per_formula_unit": 4.0}}, "structure": {"cell": {"a": 6.193, "b": 10.772, "c": 6.554, "beta": 108.91}, "sites": [["K", "2a", 0, 0, 0], ["K", "2d", 0, 0.5, 0.5], ["K", "4g", 0, 0.3449, 0], ["Pu", "4h", 0, 0.1672, 0.5], ["O", "4i", 0.1801, 0, 0.6927], ["O", "8j", 0.2399, 0.1937, 0.3058]], "relaxed_in": "r²SCAN", "starting_structure": "a calculated one from the Alexandria database"}, "ground_state": {"method": "r²SCAN", "program": "dft", "energy_above_hull_meV_per_atom": 0}, "notes_on_the_results": {"notes": ["By their coarse meshes of k-points, the list's energies can be several meV off.", "The magnetic order is undecided, since the lowest states are too close to rank with confidence. One of them has opposed spins and no net moment, and the values are for another.", "This is the lowest state found from 13 collinear starts. The list's distances and energies, per Pu, are from rougher runs with fewer k-points, on the structure relaxed from parallel spins. With the full k-points, and relaxed only where that promised a gain, the best other state lies 0.1 meV per Pu higher. The list leaves out further states, from +7.9 up."]}}